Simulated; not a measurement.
{"formula": "Ba3Ta1.25Nb3.75O15", "space_group": "P4/mbm", "property": "random alloy", "of": {"alloy": "Ba3(Ta1-xNbx)5O15", "x": 0.75}, "method": {"name": "r²SCAN on a special quasirandom cell of 92 atoms, at 0 K and without the entropy of mixing", "program": "The DFT code, and icet 4.0 for the arrangement", "known_error": "We have no test on such alloys, and in our tests on eight alloys of two metals, the mixing energy missed the measured or fitted one by 17 meV per atom on average, and by 48 in Cu–Au."}, "notes": ["In our tests two codes' mixing energies differed by up to 1.3 meV per atom, which here would be 0.03 eV in the interaction parameter.", "Neither end member was found to have moments, and the cell was calculated without spin.", "The distances are means over each shared site's 6 nearest atoms.", "Ta is spread evenly over 2 kinds of site, though real atoms may prefer one.", "The formation energy is relative to bcc Ba, bcc Nb, bcc Ta and O₂ molecules."], "values": {"mixing_energy_meV_per_atom": -1.6, "interaction_parameter_eV_per_shared_site": -0.04, "formation_energy_eV_per_atom": -3.159, "density_g_per_cm3": 6.39, "volume_Å3_per_atom": 13.85, "volume_above_vegards_law_percent": 0.0, "mean_nearest_neighbour_distances_Å": {"Ta–O": 1.99, "Nb–O": 2.0}}, "structure": {"cell": {"a": 12.643, "c": 3.986}, "sites": [["Ba", "2a", 0, 0, 0], ["Ba", "4g", 0.1692, 0.6692, 0], [{"Ta": 0.25, "Nb": 0.75}, "2c", 0, 0.5, 0.5], [{"Ta": 0.25, "Nb": 0.75}, "8j", 0.077, 0.2132, 0.5], ["O", "2d", 0, 0.5, 0], ["O", "4h", 0.2806, 0.7806, 0.5], ["O", "8i", 0.078, 0.2085, 0], ["O", "8j", 0.007, 0.6564, 0.5], ["O", "8j", 0.0686, 0.8599, 0.5]], "relaxed_in": "r²SCAN", "starting_structure": "one between the relaxed Ba3Ta5O15 and Ba3Nb5O15, both begun in the structure of Ba3Ta5O15, which is a calculated one from the Materials Project"}, "ground_state": {"method": "r²SCAN", "program": "dft", "energy_above_hull_meV_per_atom": 3}, "notes_on_the_results": {"notes": ["By a learned potential, Ba3Nb5O15 would distort in this structure and gain 1 meV per atom. Its energy and volume leave that out, while the alloy's cell was free to distort, so the mixing energy may be too low, and the departure from Vegard's law may be the distortion's.", "Among measured and predicted phases the hull is of BaNb2O6 (P2_1/c), Ba9Nb10O30 (P-1) and BaTa2O6 (Pbam), and lies 5 meV per atom below the end members in this structure, from which the mixing energy is taken.", "The mixing energy takes the end members on the cell's own k-points, and would be −1.8 meV per atom with them on their usual meshes. In our tests on small cells of metals, the k-points left errors of up to 4 meV per atom in the mixing energy.", "The structure is the supercell's average, in Ba3Ta5O15's symmetry, and the atoms lie up to 0.07 Å from its sites. A learned potential took the relaxation's first steps, and DFT finished it."]}, "run_times": {"this_property": ["The learned potential PET-MAD, first guess at the structure, which DFT may not use, 2 runs (46 atoms): 15 to 19 s each on 4 vCPUs (AMD EPYC).", "r²SCAN single point, 5 runs (46 atoms): from 18 s (32 k-points, light settings) to 2.0 min (16 k-points, spin-polarised) on 4 vCPUs, summing to 5.1 min.", "r²SCAN single point, 8 runs (spin-polarised, light settings): from 14 s to 35 s (both of those: 46 atoms, 32 k-points) on 16 vCPUs, summing to 3.0 min.", "r²SCAN relaxation (46 atoms, 90 k-points, 6 steps): 74 s on 4 vCPUs (AMD EPYC 9R45).", "r²SCAN single point with band energies (46 atoms, 80 k-points, bands at 64 k-points): 43 s on 16 vCPUs (AMD EPYC).", "r²SCAN single point with density of states (46 atoms, 32 k-points, 256-point k-mesh for the density of states): 30 s on 16 vCPUs (AMD EPYC).", "r²SCAN+SOC single point with density of states (46 atoms, 32 k-points, 256-point k-mesh for the density of states): 83 s on 16 vCPUs (AMD EPYC).", "r²SCAN single point, 2 runs (46 atoms): 27 s (32 k-points, light settings) and 51 s (16 k-points, spin-polarised) on 4 vCPUs (AMD EPYC).", "r²SCAN single point, 14 runs: from 15 s (46 atoms, 32 k-points, spin-polarised, light settings) to 4.2 min (92 atoms, 84 k-points) on 16 vCPUs (AMD EPYC), summing to 12 min.", "r²SCAN relaxation, 2 runs: 35 s (46 atoms, 90 k-points, 7 steps) and 4.5 min (92 atoms, 40 k-points, 6 steps) on 16 vCPUs (AMD EPYC).", "r²SCAN single point with band energies (46 atoms, 80 k-points, bands at 64 k-points): 40 s on 16 vCPUs (AMD EPYC).", "The learned potential PET-MAD, relaxations of the shaken end members, with the choice of their supercell (92 atoms): 2.7 min on 4 vCPUs (AMD EPYC).", "HSE06 single point with band energies, 2 runs (46 atoms, 32 k-points, bands at 6 k-points): 67 s each on 32 vCPUs (AMD EPYC).", "icet and the learned potential PET-MAD, search for a special quasirandom structure, and its relaxation to start DFT from (92 atoms): 86 s on 4 vCPUs (AMD EPYC).", "Together these used 8.4 vCPU-hours.", "Of these, the runs added for a random alloy's supercell (methods run: a learned potential, r²SCAN, HSE06) used 7.9 vCPU-hours.", "A calculation may also rest on runs that weren't added for it.", "Its runs, timed or not, include those on its pure end members."]}}